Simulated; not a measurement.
{"formula": "C7H7FN2S", "space_group": "P2_1/c", "property": "electric field gradients and quadrupole couplings", "method": {"name": "r²SCAN+rVV10", "program": "dft", "known_error": "In our tests on 74 crystals, 83 quadrupole couplings of various elements lay typically 10% from the measured ones, and within 25% four times in five, though small ones can be far off."}, "notes": ["The gradients are for atoms at rest. Vzz is the tensor's principal value of largest size. A coupling is the size of eQVzz/h, for the isotope's tabulated quadrupole moment Q (Stone, IAEA, INDC(NDS)-0833, 2021). A site's number counts its element's sites in the structure's order.", "Our tests had no ²H, and no ¹⁴N in a molecule. Where water or a CH₃, NH₃ or NH₄ group turns, a measured coupling is an average, and can be far smaller.", "The remaining notes are on the crystal's structure and ground state.", "In a crystal of molecules, the gap in r²SCAN+rVV10 was typically 35 to 45% narrower than by G₀W₀ in our tests."], "caution": "Some of these results are doubtful; see the notes after them.", "values": {"sites": {"C1": {"Vzz_1e21_V_per_m2": 2.5, "asymmetry": 0.25}, "C2": {"Vzz_1e21_V_per_m2": 4.22, "asymmetry": 0.98}, "C3": {"Vzz_1e21_V_per_m2": 2.88, "asymmetry": 0.11}, "C4": {"Vzz_1e21_V_per_m2": -2.37, "asymmetry": 0.5}, "C5": {"Vzz_1e21_V_per_m2": 2.73, "asymmetry": 0.09}, "C6": {"Vzz_1e21_V_per_m2": 2.8, "asymmetry": 0.53}, "C7": {"Vzz_1e21_V_per_m2": 2.74, "asymmetry": 0.31}, "H1": {"Vzz_1e21_V_per_m2": 2.84, "asymmetry": 0.07, "isotope": "2H", "quadrupole_coupling_size_MHz": 0.196, "highest_NQR_line_MHz": 0.151}, "H2": {"Vzz_1e21_V_per_m2": 2.86, "asymmetry": 0.05, "isotope": "2H", "quadrupole_coupling_size_MHz": 0.198, "highest_NQR_line_MHz": 0.151}, "H3": {"Vzz_1e21_V_per_m2": 3.2, "asymmetry": 0.21, "isotope": "2H", "quadrupole_coupling_size_MHz": 0.221, "highest_NQR_line_MHz": 0.177}, "H4": {"Vzz_1e21_V_per_m2": 3.58, "asymmetry": 0.17, "isotope": "2H", "quadrupole_coupling_size_MHz": 0.247, "highest_NQR_line_MHz": 0.196}, "H5": {"Vzz_1e21_V_per_m2": 3.08, "asymmetry": 0.19, "isotope": "2H", "quadrupole_coupling_size_MHz": 0.213, "highest_NQR_line_MHz": 0.17}, "H6": {"Vzz_1e21_V_per_m2": 2.87, "asymmetry": 0.06, "isotope": "2H", "quadrupole_coupling_size_MHz": 0.199, "highest_NQR_line_MHz": 0.152}, "H7": {"Vzz_1e21_V_per_m2": 2.75, "asymmetry": 0.06, "isotope": "2H", "quadrupole_coupling_size_MHz": 0.19, "highest_NQR_line_MHz": 0.145}, "N1": {"Vzz_1e21_V_per_m2": -8.61, "asymmetry": 0.37, "Vzz_axis": "at 85° to the line to its nearest atom, an H", "isotope": "14N", "quadrupole_coupling_size_MHz": 4.26, "highest_NQR_line_MHz": 3.59}, "N2": {"Vzz_1e21_V_per_m2": -6.93, "asymmetry": 0.39, "Vzz_axis": "at 86° to the line to its nearest atom, an H", "isotope": "14N", "quadrupole_coupling_size_MHz": 3.43, "highest_NQR_line_MHz": 2.9}, "S": {"Vzz_1e21_V_per_m2": 21.9, "asymmetry": 0.38, "isotope": "33S", "quadrupole_coupling_size_MHz": 36.7, "highest_NQR_line_MHz": 18.8}, "F": {"Vzz_1e21_V_per_m2": 27.3, "asymmetry": 0.16}}}, "structure": {"cell": {"a": 9.007, "b": 9.672, "c": 8.458, "beta": 94.44}, "sites": [["C", "4e", 0.0677, 0.2516, 0.3877], ["C", "4e", 0.1179, 0.1171, 0.399], ["C", "4e", 0.151, 0.1458, 0.9687], ["C", "4e", 0.2492, 0.08, 0.487], ["C", "4e", 0.2842, 0.179, 0.0541], ["C", "4e", 0.322, 0.6319, 0.1337], ["C", "4e", 0.3342, 0.1851, 0.5616], ["H", "4e", 0.036, 0.7254, 0.6807], ["H", "4e", 0.1124, 0.0396, 0.9631], ["H", "4e", 0.2757, 0.6188, 0.8966], ["H", "4e", 0.3145, 0.0388, 0.7753], ["H", "4e", 0.3455, 0.6173, 0.3738], ["H", "4e", 0.3514, 0.0994, 0.1149], ["H", "4e", 0.4399, 0.161, 0.626], ["N", "4e", 0.289, 0.5611, 0.9976], ["N", "4e", 0.3386, 0.563, 0.2698], ["S", "4e", 0.3413, 0.6932, 0.6304], ["F", "4e", 0.0369, 0.0161, 0.3236]], "relaxed_in": "r²SCAN+rVV10", "starting_structure": "a measured one from the Crystallography Open Database"}, "ground_state": {"method": "r²SCAN+rVV10", "program": "dft", "energy_above_hull_meV_per_atom": 231, "magnetic_order": "none"}, "notes_on_the_results": {"notes": ["By Löwdin's projections, N1's p orbital along the axis of Vzz holds 1.62 electrons, and the two across it 1.23 each on average; N2's p orbital along the axis of Vzz holds 1.63 electrons, and the two across it 1.29 each on average. These counts move charge from anions to cations, so they compare only between sites with like neighbours, and to about 0.03 electron. In our tests such counts followed large changes of a gradient, but not always those of about 10%.", "Where the asymmetry is near 1, Vzz's sign and axis say little.", "The remaining notes are on the crystal's structure and ground state.", "Its volume ends 8% smaller than in the measured structure from which it began. The calculation leaves out thermal and zero-point expansion."]}, "run_times": {"this_property": ["r²SCAN+rVV10 single point with electric field gradients (72 atoms, 60 k-points): 35 s on 16 vCPUs (Intel Xeon).", "r²SCAN+rVV10 single point (72 atoms, 60 k-points): 55 s on 16 vCPUs (Intel Xeon).", "Together these used 24 vCPU-minutes."]}}